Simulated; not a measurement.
{"formula": "SrPd2CuGa4", "space_group": "R-3m", "property": "relaxed structure and formation energy", "method": {"name": "r²SCAN", "program": "dft", "known_error": "On alloys and other crystals with few anions or none in our tests, it missed measured formation enthalpies by 0.05 eV per atom and volumes by 1.5% on average. Its competing phases and elements may have used any of our builds. Put on one zero, their energies agreed within 0.13 meV per atom in nine of ten, but about one magnetic run in fifty ended in another state."}, "notes": ["A learned potential took the relaxation's first steps, and DFT finished it. No distortion of lower symmetry was looked for, except any that an order of spins or orbitals brings, so the crystal may be unstable against one.", "The hull is built from a list of measured and predicted phases of these elements, in the same method. Most of those were relaxed by a learned potential and then loosely by DFT, which in a few left the potential's cell as it was.", "In our tests the cohesive energies of 22 transition metals missed by 0.4 eV per atom on average, and a compound carries its elements' errors in proportion.", "The states at the Fermi level are averaged over about 0.1 eV.", "A label such as Ga1 counts that element's sites, in the structure's order.", "The formation energy is relative to fcc Sr (ferromagnetic in r²SCAN, unlike the real metal; the moments lower that metal by about 8 meV per Sr atom), fcc Pd (ferromagnetic in r²SCAN, unlike the real metal; the moments lower that metal by about 10 meV per Pd atom), fcc Cu and α-Ga.", "Our list of phases has no other structure of this formula, so none was compared."], "structure": {"cell": {"a": 4.265, "c": 27.839}, "sites": [["Sr", "3a", 0, 0, 0], ["Pd", "6c", 0, 0, 0.2288], ["Cu", "3b", 0, 0, 0.5], ["Ga", "6c", 0, 0, 0.1329], ["Ga", "6c", 0, 0, 0.408]], "relaxed_in": "r²SCAN", "before_relaxation": {"source": "a calculated one from the Alexandria database", "space_group": "R-3m", "cell": {"a": 4.322, "c": 27.926}, "sites": [["Sr", "3a", 0, 0, 0], ["Pd", "6c", 0, 0, 0.23], ["Cu", "3b", 0, 0, 0.5], ["Ga", "6c", 0, 0, 0.133], ["Ga", "6c", 0, 0, 0.4069]]}}, "values": {"formation_energy_eV_per_atom": -0.482, "energy_above_hull_meV_per_atom": 97, "cohesive_energy_eV_per_atom": 3.64, "band_gap_eV": 0.0, "states_at_fermi_level_per_eV_per_atom": 0.34, "unenhanced_sommerfeld_coefficient_mJ_per_K2_per_mol_of_atoms": 0.81, "density_g_per_cm3": 7.3, "volume_Å3_per_atom": 18.27, "magnetic_order": "none", "dimensions_of_bonding": 3, "is_polar": false, "nearest_neighbours_Å": {"Cu–Ga": 2.56, "Pd–Ga": 2.59, "Sr–Ga": 3.22}, "neighbours": {"Sr": "6 Ga at 3.22 Å", "Pd": "7 Ga (3 at 2.59, 3 at 2.60 and 1 at 2.67 Å) and 3 Cu at 3.01 Å", "Cu": "8 Ga (2 at 2.56 and 6 at 2.64 Å) and 6 Pd at 3.01 Å", "Ga1": "4 Pd (3 at 2.59 and 1 at 2.67 Å), 3 Cu at 2.64 Å and 3 Ga at 2.95 Å", "Ga2": "1 Cu at 2.56 Å, 3 Pd at 2.60 Å, 3 Ga at 2.95 Å and 3 Sr at 3.22 Å"}, "shortest_distances_of_other_pairs_Å": {"Sr–Pd": 3.81}, "lowest_mixture_of_other_formulas": [{"formula": "SrPdGa3", "space_group": "Cmcm", "share_of_atoms": 0.509, "formation_energy_eV_per_atom": -0.659, "structure_is_from": "the Materials Project"}, {"formula": "PdGa", "space_group": "P2_13", "share_of_atoms": 0.241, "formation_energy_eV_per_atom": -0.656, "structure_is_from": "the Materials Project"}, {"formula": "SrCu9Ga4", "space_group": "I4/mcm", "share_of_atoms": 0.194, "formation_energy_eV_per_atom": -0.21, "structure_is_from": "Alexandria"}, {"formula": "SrPd3Ga2", "space_group": "P6/mmm", "share_of_atoms": 0.056, "formation_energy_eV_per_atom": -0.812, "structure_is_from": "OQMD"}], "energy_above_that_mixture_meV_per_atom": 97}, "notes_on_the_results": {"notes": ["No lower state came from starting with parallel spins."]}, "run_times": {"relaxation_and_ground_state": ["The learned potential PET-MAD, first guess at the structure, which DFT may not use (8 atoms): 12 s on 4 vCPUs (AMD EPYC).", "r²SCAN single point, 5 runs (8 atoms): from 8 s (256 k-points, light settings) to 16 s (722 k-points) on 4 vCPUs (AMD EPYC), summing to 55 s.", "r²SCAN relaxation (8 atoms, 338 k-points, 7 steps): 13 s on 16 vCPUs (AMD EPYC).", "r²SCAN single point with band energies (8 atoms, 392 k-points, bands at 180 k-points): 11 s on 16 vCPUs (AMD EPYC).", "Together these used 11 vCPU-minutes."]}}